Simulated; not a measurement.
{"property": "core-level binding energies and their shifts (XPS)", "surface": "amorphous Al₂O₃ with 7.2 F per nm²", "species": "Cl2 (chlorine), adsorbed whole. 1 of its Cl is bonded to 1 Al of the surface.", "structure_from": "r²SCAN+rVV10 in our DFT code relaxed it, after a search with a learned potential. It's the lowest structure found in which the adsorbate stays whole, and its reactions, which may lead lower, weren't searched for. In that functional it lies at -0.55 eV from the clean slab and the free adsorbate.", "series": ["Core levels after adsorption of chlorinating gases on amorphous Al₂O₃ with 7.2 F per nm², changing the gas"], "slab": "The slab was cut from a glass that the learned potential PET-MAD-S 1.6 quenched from the melt, and that r²SCAN+rVV10 relaxed to zero stress. Its lower part is held, and carries three split water molecules. That potential placed the water, and annealed the slab, and r²SCAN+rVV10 then chose among several forms. The top's F atoms took the places of the hydroxyls from four split water molecules. Here its cell has 36 Al, 53 O, 8 F, 6 H and 2 Cl in all, on 1.11 nm², which makes 0.90 of the added species per nm². This is one patch of 1.1 nm² of one glass, whose sites differ from each other and from other patches'. The clean face is metastable, as a rearranged form of a slab of 103 atoms lies about 1.2 eV lower in r²SCAN+rVV10.", "definition": "A binding energy is the energy that takes one electron out of that atom's core shell, with the other electrons relaxed and the nuclei held, as in the main line of an X-ray photoelectron spectrum (XPS). It counts from the clean face's vacuum level, with the substrate's own lines held where they are on the clean face, as spectra are aligned in practice. A measured spectrum counts from the sample's Fermi level, and so lies several eV lower, so it's the distances between the lines here, the substrate's included, that compare with one. A shift is this line less the other, so that a positive one is a higher binding energy. Its initial-state part is the change in the depth of the shell's Kohn–Sham level without a hole, and its final-state part is the rest, which is negative where the hole is better screened. Satellites, multiplets and vibrations are left out.", "method": "Plane-wave PAW DFT in VASP 6.6.1, in r²SCAN, HSE06 and PBEsol, all on that one structure, with a cutoff of 450 eV, real-space projectors, Gaussian smearing of 0.05 eV, the Γ point, and the Coulomb kernel cut off across the vacuum. The PAW files are Al_GW, O, F, H and Cl_GW. Each energy is the difference of two self-consistent total energies, with and without the hole (ΔSCF). The hole is spherical and has no spin, and the rest of the core is frozen. The runs have no spin. The electron leaves the slab. Our own classical correction turns the thin slab, with a hole in every cell, into a thick solid with one hole. It treats the hole as a charge in a layered dielectric (after Komsa and Pasquarello, Phys. Rev. Lett. 110, 095505, 2013), whose permittivity is the slab's own answer to a field in r²SCAN. With a hole the bands' fillings are held, with few or no empty bands, so VASP's warnings of too few bands and of their order are expected. The energy is minimised until a step gains under 3 meV, or for at most 16 steps (twice, if those still gain over 30), in PBEsol from the ground state's orbitals, and then in each other functional from the last one's. That aims at the state which grows out of the ground state, though where the hole pulls an empty level down, electrons can drift into it. Charges are Bader's, from critic2, and count the hole's own. They're only a rough guide to a shift, since a hole makes its atom's basin swell, and the border between two atoms of one element moves easily. So a species' gain of Bader electrons overstates what the hole draws from the slab, most of all where its atom is bonded to the surface. A bond here is a distance within about 0.4 Å of the sum of two covalent radii.", "scale": "The calculation gives only differences, so each functional is made to match one measured line of each element, which no shift depends on: Cl 2p3/2 at 207.39 eV in HCl gas (as given by Beach, 1985); Al 2p3/2 at 72.7 eV from the Fermi level in aluminium (as given by Preobrajenski et al., 2021), with HSE06 made to match r²SCAN on AlCl3 gas instead; O 1s at 539.9 eV in H2O gas (as given by Ozaki et al., 2016). ", "known_errors": "Our lab check was on OH, water and small molecules on oxides, half of them on TiO₂. r²SCAN missed 14 measured shifts between two lines of one element in one sample by 0.30 eV on average, or 11% of their mean size (HSE06 by 0.31 eV and PBEsol by 0.29 eV), and by 1.1 at most, and had the right sign in 14 of the 14 of 0.2 eV or more. It missed 4 distances between lines of unlike elements by 0.34 eV on average, or 0.16% (HSE06 by 0.26 eV and PBEsol by 0.53 eV), and by 0.5 at most. That met our own marks. It had no case like this one, with such a species on this sort of substrate, so these values' errors may be larger. The scale of Al is set in a metallic crystal, and carries over to other materials less well. On such scales r²SCAN's binding energies of gases were off from measurements by -0.1 to +0.1 eV for Sn, -1.2 to -0.3 eV for Ti, -1.1 to -0.3 eV for Cr, +0.3 to +0.4 eV for Fe and +0.2 to +0.9 eV for Co (at most 0.3%), and no other element was tested. A distance between such a line and another element's has that error too, and shifts between like compounds should be surer. On the molecules by which we chose the PAW files, r²SCAN's shifts differed on average from those of all-electron PySCF, whose whole core relaxes, by 0.09 eV for Cl (3%; 7 molecules; 0.03 eV in the final-state part alone), 0.15 eV for Al (6%; 6 molecules; 0.09 eV in the final-state part alone) and 0.03 eV for O (2%; 8 molecules; 0.05 eV in the final-state part alone). In tests on a few insulators and semiconductors, a line moved by 0.03 eV on average and 0.16 at most with the holes twice as far apart, at the same coverage (21 holes, in PBEsol); by 0.03 eV on average and 0.10 at most with a thicker slab (9 holes, in PBEsol); by 0.01 eV on average and 0.08 at most with a finer k-mesh (15 holes, in PBEsol); by 0.03 eV on average and 0.13 at most with a cutoff of 600 eV and exact projectors (9 holes, in r²SCAN). Between our thin slabs of one compound, the distance of the substrate's own lines from each other varies by up to about 0.4 eV (0.7 in SrTiO₃). No shift of a surface species from a free molecule was checked against measurements, and such a one also has the error of the face's vacuum level. The lines are for this coverage, and include the field of the species in the other cells. In three PBEsol tests outside metals, a quarter of the coverage moved a line by 0.14 to 0.37 eV, or 14 to 27% of the species' change to the vacuum level. A line also depends on its structure: bonds 0.02 Å shorter moved one molecule's Hf 4f by 0.22 eV.", "substrate": {"about": "Its own lines are of a hole on one atom near the clean slab's middle, which is only 5 Å under its outermost atoms, moved by their initial-state shifts to the mean of that element's atoms there.", "binding_energy_eV": {"Al 2p3/2": {"r²SCAN": 81.18, "HSE06": 81.2, "PBEsol": 80.92}, "O 1s": {"r²SCAN": 537.72, "HSE06": 537.72, "PBEsol": 537.74}}, "standard_deviation_of_those_atoms'_levels_in_r²SCAN_eV": {"Al": 0.41, "O": 0.36}, "electronic_permittivity_in_the_slab's_middle_in_r²SCAN": 2.7, "change_of_the_vacuum_level_from_the_clean_face's_in_r²SCAN_eV": -0.28}, "lines": [{"line": "Cl 2p3/2", "atom": "Cl1", "which_is": "Cl in Cl2, bonded to Cl, and to Al of the surface", "atoms_like_it_with_itself": 1, "bond_lengths_ang": {"Cl": [2.01], "surface Al": [2.63]}, "height_over_the_clean_face's_outermost_heavy_atom_ang": 0.6, "rerun": "So r²SCAN and HSE06 were run again from r²SCAN's own ground state, which stops sooner, with less of that transfer, and those are the values here. Where a transfer is real, the first value may be the better one. PBEsol's correction for the images takes the new dipole too. At first r²SCAN gave 207.51 eV.", "doubt": "Its energy was slow to settle, probably as electrons drifted into a level that the hole pulls down. So every functional's value may include some or all of that transfer, and a measured line may be split, or lie higher. ", "binding_energy_eV": {"r²SCAN": 207.86, "HSE06": 207.99, "PBEsol": 207.69}, "shifts": [{"from": "free Cl2's Cl bonded to Cl", "eV": {"r²SCAN": -0.06, "HSE06": 0.1, "PBEsol": -0.22}, "initial-state_part_in_r²SCAN_eV": 1.5, "final-state_part_in_r²SCAN_eV": -1.56}], "in_r²SCAN": {"bader_charge_without_and_with_the_hole_e": [-0.1, 0.35], "species'_gain_of_bader_electrons_with_the_hole": 0.32, "correction_for_the_hole's_images_already_included_eV": 2.97}}, {"line": "Cl 2p3/2", "atom": "Cl2", "which_is": "Cl in Cl2, bonded to Cl", "atoms_like_it_with_itself": 1, "bond_lengths_ang": {"Cl": [2.01]}, "height_over_the_clean_face's_outermost_heavy_atom_ang": 0.8, "rerun": "So r²SCAN and HSE06 were run again from r²SCAN's own ground state, which stops sooner, with less of that transfer, and those are the values here. Where a transfer is real, the first value may be the better one. PBEsol's correction for the images takes the new dipole too. At first r²SCAN gave 206.93 eV.", "doubt": "Its energy was slow to settle, probably as electrons drifted into a level that the hole pulls down. So every functional's value may include some or all of that transfer, and a measured line may be split, or lie higher. ", "binding_energy_eV": {"r²SCAN": 207.29, "HSE06": 207.46, "PBEsol": 207.11}, "shifts": [{"from": "free Cl2's Cl bonded to Cl", "eV": {"r²SCAN": -0.63, "HSE06": -0.44, "PBEsol": -0.8}, "initial-state_part_in_r²SCAN_eV": 0.83, "final-state_part_in_r²SCAN_eV": -1.46}], "in_r²SCAN": {"bader_charge_without_and_with_the_hole_e": [0.11, 0.47], "species'_gain_of_bader_electrons_with_the_hole": 0.42, "correction_for_the_hole's_images_already_included_eV": 2.93}}, {"line": "Al 2p3/2", "atom": "Al3", "which_is": "surface Al bonded to F and 4 O, and to Cl of the species", "atoms_like_it_with_itself": 1, "bond_lengths_ang": {"F": [1.8], "O": [1.82, 1.87, 1.9, 1.97], "species Cl": [2.63]}, "height_over_the_clean_face's_outermost_heavy_atom_ang": -1.9, "binding_energy_eV": {"r²SCAN": 81.94, "HSE06": 81.95, "PBEsol": 81.59}, "shifts": [{"from": "the substrate's own line", "eV": {"r²SCAN": 0.76, "HSE06": 0.75, "PBEsol": 0.67}, "initial-state_part_in_r²SCAN_eV": 0.67, "final-state_part_in_r²SCAN_eV": 0.09}], "in_r²SCAN": {"bader_charge_without_and_with_the_hole_e": [2.52, 2.92], "correction_for_the_hole's_images_already_included_eV": 2.71}}], "agreement_of_the_functionals": {"shifts_whose_sign_they_agree_on": 2, "shifts_whose_sign_they_disagree_on": 0, "other_shifts_within_0.1_eV_of_zero_in_one_or_more": 1, "their_mean_span": "0.26 eV, or 53% of the shifts' mean size"}, "clean_face's_top_atoms'_binding_energies_in_r²SCAN_eV": ["Al bonded to 2 F and 2 O, 1.0 Å deep: 81.18", "Al bonded to 2 F and 2 O, 2.4 Å deep: 81.94", "Al bonded to 2 F and 3 O, 1.5 Å deep: 81.08", "Al bonded to F and 4 O, 2.0 Å deep: 82.10", "Al bonded to 4 O and 2 F, 2.7 Å deep: 81.97", "Al bonded to 4 O, 2.9 Å deep: 80.53", "Al bonded to 4 O, 2.7 Å deep: 81.53"], "structure": {"about": "In Å, with z along the outward normal. The atoms with lines are numbered, and the rest of the species and the slab's nearest atoms follow.", "cell_ang": [[10.363, 0.0, 0.0], [-0.074, 10.699, 0.0], [0.0, 0.0, 22.0]], "atoms": ["Cl1 0.00 0.00 0.00", "Cl2 0.33 1.97 0.15", "Al3 0.79 -0.20 -2.49", "F 2.12 0.86 -1.89", "O -0.71 -1.20 -2.74", "O 1.84 -1.74 -2.35", "O -0.40 1.21 -2.95", "O 1.73 0.06 -4.21", "F 1.30 4.17 -0.86", "Al -1.75 0.10 -3.36", "Al 2.67 -1.57 -4.03", "Al 3.09 1.11 -3.38", "Al -0.26 -2.68 -3.55", "Al 0.17 2.65 -3.77", "O 1.16 -2.60 -4.63", "O 4.03 -0.42 -3.27", "O 1.96 2.66 -3.78", "O -1.67 -0.13 -5.09", "Al 2.55 -3.19 -1.59"]}, "run_times": ["the ground state of a slab in VASP, in PBEsol and then r²SCAN and then HSE06, with its answer to a field (105 atoms): 693 s on 16 vCPUs (Intel Xeon).", "a core hole of a slab in VASP, in PBEsol and then r²SCAN and then HSE06, 3 runs (105 atoms): 742 to 933 s each on 16 vCPUs (AMD EPYC, Intel Xeon).", "a core hole of a slab in VASP, in r²SCAN and then HSE06, 2 runs (105 atoms): 642 to 724 s each on 16 vCPUs (AMD EPYC, Intel Xeon)."]}